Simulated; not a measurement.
{"step": "Mo((CH3)3CN)2(N(CH3)2)2* + O* → Mo(CH3C(CH2)(CH3)N)((CH3)3CN)(N(CH3)2)2* + OH*", "face": "Mo(321)", "about": "Part of a network of reactions for the thermal atomic layer deposition of Mo on itself. The slab was cut from the crystal at rev-vdW-DF2's lattice (a = 3.149 Å), and is 8.2 Å thick, with its lowest 45% of atoms held. It has narrow (110) terraces, between close-packed steps. In rev-vdW-DF2's tests of this slab with Cl, CO and an adatom, a finer k-mesh than the energies' moved an energy of adsorption by up to 0.02 eV (0.9%), a wider cell (where the site was the same) by 0.010 eV (0.5%), and more held layers by 0.007 eV (0.4%), where the percentages are of those energies' mean size.", "method": "Plane-wave PAW DFT in our DFT code. rev-vdW-DF2 made the structures and vibrations, from starts that learned potentials proposed, and r²SCAN+rVV10, optB88-vdW and RPBE are single points on those structures. optB88-vdW is close kin to rev-vdW-DF2, so their agreement shows little, and RPBE has no dispersion, so it binds large fragments too weakly. A star marks what is adsorbed. Each fragment is alone in its cell on a clean face, where a film that grows is crowded and rough. Energies are electronic, with no zero-point energy unless they say so. The slab is Mo99, with its lowest 45 atoms held, in a cell of 1.67 nm² by 27.5 Å, with a dipole correction. Its k-mesh is 2×2 shifted for structures and 2×2 shifted for energies, which are extrapolated from a Gaussian smearing of 0.2 eV. Each energy had a search for lower electronic states. rev-vdW-DF2's also tested for a magnet, and the other methods have spin only where it found one. Wavenumbers are with the slab held still, so by the reduced mass the stretch of a bond to one of its atoms is too low, by up to about half where that atom is much the lighter. Reactants and products are each at their lowest found, and apart, from runs that aren't among those timed here. For a metal complex that any cycle doses, a whole silane, H2, O2, O3 and N2O, that is only among the forms in which it lands from the gas. Atoms count as bonded within 1.22 times the sum of their covalent radii plus 0.1 Å, and hollows of different stacking aren't told apart.", "search": "The learned potential PET-MAD began 18 scans and 40 guesses with the bonds half made, and refined the lowest, which it also tried at 24 other places. Another learned potential climbed from 32 copies of the lowest tops. DFT tried 2 of the lowest paths, and a lower one may exist. Moves between sites and conformers are taken to be faster than the step. One calculator jumped between all these structures, which is the likely cause of any warning on its trajectory's energy.", "known_errors": ["Against 15 barriers of small molecules on Ru, Rh, Ir and NiAl, derived from measurements (three are those of functionals that match molecular beams, one of them RPBE), the mean absolute error was 0.41 eV (46% of the mean size) in rev-vdW-DF2, 0.50 (55%) in r²SCAN+rVV10, 0.35 (39%) in optB88-vdW and 0.16 (18%) in RPBE. On average rev-vdW-DF2 put the 7 from the gas 0.56 eV (77%) too low, the 5 splittings on the surface 0.29 eV (31%) too low and the 3 recombinations 0.28 eV (22%) too high. In rev-vdW-DF2, 29 differences between them of over 0.2 eV (0.87 on average) were 58% off, and 86% had the right sign. So rev-vdW-DF2 missed our pass mark (0.2 eV and 25%, with differences under 50% off and 85% right in sign). RPBE met it. Trends between faces are barely tested. No measured case had a halogen, a precursor or a large ligand, or was on Mo or a silicide.", "In all 26 whole reactions that were checked against tabulated enthalpies (of metal halides, carbonyls and RuO₄), all four methods put the way from the gaseous precursor to the film too far uphill, by a mean 1.6 to 1.9 eV a molecule (47% to 57% of the mean size). Their spread doesn't show this error, and how it's shared among the steps is unknown.", "A random 162 steps were searched again on PET-MAD alone, about three times as hard and from another seed. In rev-vdW-DF2 its top was over 0.1 eV lower (about 14% of a typical barrier) in 24, and that much higher in 11. Only 10 of the lower ones were converged saddles that lead to the products, and those were at most 0.5 eV lower.", "As a test of the program alone, VASP made r²SCAN+rVV10 single points on the same structures for 1099 steps of smaller fragments without spin. Its barriers differed from our DFT code's by a mean 0.004 eV (0.6% of their mean size), and by at most 0.03."], "outcome": "The top is a saddle that was converged on DFT's forces, with a negative curvature along its mode. DFT relaxations from its two sides gave the structures before and after it. Those could stop at 0.05 eV/Å, so either may be a shelf and no true minimum.", "reaction_energy_eV": {"rev-vdW-DF2": -0.07, "r²SCAN+rVV10": -0.13, "optB88-vdW": 0.0, "RPBE": -0.06, "range": "0.13 eV, of values near zero (0.13 eV without RPBE)", "signs": "too near zero to tell"}, "in_rev-vdW-DF2": {"apart": {"Mo((CH3)3CN)2(N(CH3)2)2*": "Mo to 5 Mo; N to 1 Mo (×4); C to 1 Mo; H to 1 Mo", "O*": "O to 3 Mo", "Mo(CH3C(CH2)(CH3)N)((CH3)3CN)(N(CH3)2)2*": "Mo to 5 Mo; C to 2 Mo; N to 1 Mo (×4); H to 1 Mo", "OH*": "O to 2 Mo"}, "along_the_path": {"before": {"eV_against_the_top_on_the_structures_mesh": -1.63, "parting_C21–H24_Å": 1.1, "forming_H24–O48_Å": 2.34, "bonded": "Mo to 6 Mo; N to 2 Mo (×2); N to 1 Mo (×2); C to 1 Mo; H to 1 Mo; O to 3 Mo"}, "top": {"eV_against_the_top_on_the_structures_mesh": 0.0, "parting_C21–H24_Å": 1.64, "forming_H24–O48_Å": 1.08, "bonded": "Mo to 6 Mo; N to 2 Mo (×2); C to 1 Mo (×2); H to 1 Mo (×3); N to 1 Mo (×2); O to 3 Mo"}, "after": {"eV_against_the_top_on_the_structures_mesh": -0.33, "parting_C21–H24_Å": 2.77, "forming_H24–O48_Å": 0.97, "bonded": "Mo to 6 Mo; N to 2 Mo (×2); C to 1 Mo (×3); N to 1 Mo (×2); H to 1 Mo (×2); O to 3 Mo"}}, "at_the_top": {"bonds_to_the_slab_Å": {"Mo1–Mo(s)": [2.62, 2.77, 2.85, 3.1, 3.19, 3.32], "N15–Mo(s)": [1.99, 2.21], "C21–Mo(s)": [2.31], "H24–Mo(s)": [2.06], "N29–Mo(s)": [2.09, 2.1], "N34–Mo(s)": [2.26], "C35–Mo(s)": [2.47], "H36–Mo(s)": [2.14], "H37–Mo(s)": [2.13], "N43–Mo(s)": [2.18], "O48–Mo(s)": [2.14, 2.14, 2.21]}, "own_bonds_Å": {"C2–C6": 1.53, "C6–C7": 1.55, "C6–C11": 1.54, "Mo1–N15": 2.22, "C6–N15": 1.51, "C16–C20": 1.54, "C20–C21": 1.53, "C20–C25": 1.54, "Mo1–N29": 2.22, "C20–N29": 1.53, "Mo1–N34": 2.15, "C30–N34": 1.48, "N34–C35": 1.45, "C35–H37": 1.15, "Mo1–N43": 2.44, "C39–N43": 1.48, "N43–C44": 1.47}, "bader_charge_e": -3.01, "bader_charges_e": {"Mo1": 1.04, "C2": 0.02, "C6": 0.32, "C7": -0.02, "C11": 0.01, "N15": -1.19, "C16": 0.01, "C20": 0.31, "C21": -0.37, "C25": 0.01, "N29": -1.14, "C30": 0.29, "N34": -1.08, "C35": 0.19, "C39": 0.28, "N43": -1.08, "C44": 0.3, "O48": -1.19}, "work_function_eV": {"clean": 4.46, "with_it": 3.43}, "d_band_centre_of_the_bonded_atoms_when_clean_eV": -0.19, "largest_move_of_a_slab_atom_Å": 0.46, "structure_Å": "Mo1 0.00 0.00 1.16; C2 -0.07 -2.08 4.19; H3 -0.87 -1.34 4.08; H4 0.87 -1.54 4.37; H5 -0.28 -2.68 5.09; C6 0.00 -2.98 2.95; C7 -1.27 -3.86 3.00; H8 -1.34 -4.52 2.11; H9 -1.20 -4.54 3.87; H10 -2.20 -3.29 3.11; C11 1.18 -3.97 3.01; H12 2.12 -3.53 2.67; H13 1.31 -4.37 4.03; H14 0.98 -4.82 2.33; N15 0.09 -2.16 1.69; C16 3.39 -1.41 3.43; H17 3.91 -2.00 2.65; H18 4.11 -1.22 4.25; H19 2.58 -2.02 3.84; C20 2.90 -0.06 2.88; C21 4.16 0.71 2.46; H22 4.96 0.64 3.22; H23 3.99 1.78 2.27; H24 5.32 -0.25 1.82; C25 2.07 0.64 3.98; H26 0.99 0.47 3.85; H27 2.25 1.72 4.01; H28 2.34 0.25 4.97; N29 2.18 -0.19 1.54; C30 -0.42 2.67 2.72; H31 -1.07 1.94 3.20; H32 0.29 3.03 3.49; H33 -1.03 3.55 2.40; N34 0.32 2.08 1.58; C35 1.62 2.73 1.56; H36 2.34 2.17 0.89; H37 1.53 3.84 1.30; H38 2.12 2.77 2.54; C39 -3.06 1.12 2.43; H40 -2.79 2.16 2.17; H41 -2.84 0.96 3.51; H42 -4.16 1.03 2.32; N43 -2.40 0.13 1.57; C44 -3.01 -1.13 2.00; H45 -2.62 -1.98 1.42; H46 -2.84 -1.30 3.08; H47 -4.11 -1.11 1.84; O48 5.93 -0.68 1.04; Mo(s) -0.73 -0.88 -1.45; Mo(s) 1.61 0.47 -1.45; Mo(s) -2.62 0.71 -0.52; Mo(s) -0.39 2.14 -0.56; Mo(s) -0.65 -3.06 0.08; Mo(s) 1.70 -1.75 0.22; Mo(s) 3.90 -0.15 0.33; Mo(s) 2.04 3.52 -0.74; Mo(s) 6.14 -1.95 -0.67; Mo(s) 6.66 1.03 -0.02"}}, "notes": ["Whatever has over nine atoms other than H is in a wider cell than the rest. Each energy is taken against its own cell's clean slab."], "run_times": ["a search for a fragment's poses with the learned potential PET-MAD (146 atoms): 4,624 s on 16 vCPUs (Intel Xeon).", "a search for a step's saddles with the learned potential PET-MAD (147 atoms): 4,147 s on 16 vCPUs (AMD EPYC).", "rev-vdW-DF2 search for a saddle and its ends in our DFT code, with the learned potential PET-MAD choosing the steps (147 atoms): 2,109 s on 16 vCPUs (Intel Xeon).", "rev-vdW-DF2 relaxation of a slab in our DFT code (99 atoms): 82 s on 16 vCPUs (AMD EPYC).", "rev-vdW-DF2 single point on a slab in our DFT code, with a search for lower electronic states, 3 runs (99 to 147 atoms): 55 to 866 s each on 16 vCPUs (AMD EPYC).", "r²SCAN+rVV10 single point on a slab in our DFT code, with a search for lower electronic states, 2 runs (99 to 147 atoms): 239 to 1,119 s each on 16 vCPUs (AMD EPYC, Intel Xeon).", "optB88-vdW single point on a slab in our DFT code, with a search for lower electronic states, 2 runs (99 to 147 atoms): 90 to 105 s each on 16 vCPUs (AMD EPYC).", "RPBE single point on a slab in our DFT code, with a search for lower electronic states, 2 runs (99 to 147 atoms): 40 to 194 s each on 16 vCPUs (AMD EPYC, Intel Xeon).", "searches for saddles and their ends with a learned potential, and not DFT (147 atoms): 31 s on one shared H100.", "rev-vdW-DF2 force constants of an adsorbate by finite differences in our DFT code, 8 runs (147 atoms): 1,459 to 5,399 s each on 16 vCPUs (AMD EPYC, Intel Xeon)."]}